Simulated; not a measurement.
{"formula": "TlSrF3", "space_group": "R3c", "property": "relaxed structure and formation energy", "method": {"name": "r²SCAN", "program": "our DFT code", "known_error": "On oxides and halides in our tests, it missed measured formation enthalpies by 0.07 eV per atom and volumes by 1% on average. Its competing phases and elements may have used any of our builds. Put on one zero, their energies agreed within 0.13 meV per atom in nine of ten, but about one magnetic run in fifty ended in another state."}, "notes": ["A learned potential took the relaxation's first steps, and DFT finished it. No distortion of lower symmetry was looked for, except any that an order of spins or orbitals brings, so the crystal may be unstable against one.", "The values with spin–orbit coupling rest on a further run, with no atom moved. All the others leave it out. In our tests on six compounds, our DFT code and VASP differed by 0.01 eV per atom on average in the coupling's effect on the formation energy.", "The hull is built from a list of measured and predicted phases of these elements, in the same method. Most of those were relaxed by a learned potential and then loosely by DFT, which in a few left the potential's cell as it was.", "Without spin–orbit coupling, which lowers free atoms of Tl, Pb, Bi and Po, the cohesive energy is too high.", "The formation energy is relative to hcp Tl, fcc Sr (ferromagnetic in r²SCAN, unlike the real metal; the moments lower that metal by about 8 meV per Sr atom) and F₂ molecules.", "Without spin–orbit coupling, the gap in r²SCAN of a halide of Tl or Pb is typically about 10% too narrow.", "With spin–orbit coupling a gap in r²SCAN is usually too narrow, so it needn't be nearer the real one than the gap without."], "structure": {"cell": {"a": 6.616, "c": 15.908}, "sites": [["Tl", "6a", 0, 0, 0], ["Sr", "6a", 0, 0, 0.2309], ["F", "18b", 0.1044, 0.3671, 0.2951]], "relaxed_in": "r²SCAN", "before_relaxation": {"source": "a calculated one from the Alexandria database", "space_group": "R3c", "cell": {"a": 6.658, "c": 16.49}, "sites": [["Tl", "6a", 0, 0, 0], ["Sr", "6a", 0, 0, 0.2268], ["F", "18b", 0.0955, 0.3577, 0.2966]]}}, "values": {"formation_energy_eV_per_atom": -3.208, "energy_above_hull_meV_per_atom": 89, "cohesive_energy_eV_per_atom": 4.51, "band_gap_eV": 4.79, "gap_is_direct": true, "least_direct_gap_eV": 4.79, "density_g_per_cm3": 5.77, "volume_Å3_per_atom": 20.1, "magnetic_order": "none", "formation_energy_with_spin_orbit_eV_per_atom": -3.171, "band_gap_with_spin_orbit_eV": 4.59, "least_direct_gap_with_spin_orbit_eV": 4.59, "dimensions_of_bonding": 3, "is_polar": true, "nearest_neighbours_Å": {"Sr–F": 2.4, "Tl–F": 2.72}, "neighbours": {"Tl": "6 F (3 at 2.72 and 3 at 2.86 Å)", "Sr": "6 F (3 at 2.40 and 3 at 2.42 Å) [SrF₆ octahedron, angles 80 to 103°]", "F": "2 Sr at 2.40 and 2.42 Å (149° apart) and 2 Tl at 2.72 and 2.86 Å"}, "shortest_distances_of_other_pairs_Å": {"Tl–Sr": 3.67}, "lowest_mixture_of_other_formulas": [{"formula": "SrF2", "space_group": "Fm-3m", "share_of_atoms": 0.6, "formation_energy_eV_per_atom": -4.24, "structure_is_from": "the Materials Project"}, {"formula": "TlF", "space_group": "Pbcm", "share_of_atoms": 0.4, "formation_energy_eV_per_atom": -1.882, "structure_is_from": "the Materials Project"}], "energy_above_that_mixture_meV_per_atom": 89}, "notes_on_the_results": {"notes": ["Through its 6 F, Tl shares a face with 1 Sr, edges with 3 Sr, and corners with 6 Tl (Tl–F–Tl 113°) and 3 Sr. Through its 6 F, Sr shares a face with 1 Tl, edges with 3 Tl, and corners with 3 Tl and 6 Sr (Sr–F–Sr 149°).", "Another structure of this formula, one built by analogy in space group R3m, lies 9 meV per atom above the crystal.", "The relaxed crystal is itself among the listed phases, one built by analogy with a form of TlCaF₃.", "No moments survive from a start with parallel spins.", "The band gap is direct, at the zone-boundary point k = (0, 0.5, 1). Here k is in the reciprocal axes of the conventional cell."]}, "run_times": {"relaxation_and_ground_state": ["The learned potential PET-MAD, first guess at the structure, which DFT may not use (10 atoms): 10 s on 4 vCPUs (AMD EPYC).", "Our DFT code, r²SCAN single point, 3 runs (10 atoms): from 6 s (3×3×3 k-mesh) to 31 s (4×4×4 k-mesh, spin-polarised) on 4 vCPUs (Intel Xeon), summing to 65 s.", "Our DFT code, r²SCAN relaxation (10 atoms, 4×4×4 k-mesh, 6 steps): 17 s on 4 vCPUs (Intel Xeon).", "Our DFT code, r²SCAN single point with band energies, 3 runs (10 atoms, 4×4×4 k-mesh): from 25 s (bands at 25 k-points) to 36 s (bands at 60 k-points) on 4 vCPUs (Intel Xeon), summing to 90 s.", "Our DFT code, r²SCAN+SOC single point with band energies (10 atoms, 3×3×3 k-mesh, bands at 10 k-points): 16 s on 4 vCPUs (Intel Xeon).", "Our DFT code, r²SCAN+SOC single point with band energies (10 atoms, 3×3×3 k-mesh, with a search for the band edges over many further k-points): 16 s on 16 vCPUs (Intel Xeon).", "Together these used 17 vCPU-minutes."]}}